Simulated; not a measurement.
{"formula": "La5RhSe4", "space_group": "I4/mmm", "property": "optical response and colour of a metal", "method": {"name": "r²SCAN+rVV10", "program": "dft", "known_error": "In our tests on 21 metals, its reflectance near 633 nm missed the measured one by 4 percentage points in the median, but by 19 to 28 in copper, TiN and AuAl₂, and in an earlier test by 38 in VN."}, "notes": ["The spectrum is that of independent particles, without local fields or spin–orbit coupling. The free electrons' damping isn't calculated, but taken as 0.1 eV. The transitions between bands are smeared by 0.1 eV, and their lifetimes, which would smooth peaks and dips, are left out.", "A reflectance is a flat surface's at normal incidence, and the colour is that of its mirror reflection in daylight. They and ε are means over polarisations. The film is free-standing and has that mean ε, and the sunlight is AM1.5G. The sphere is far smaller than the wavelength, and a value for a range is a mean over photon energy. The dip is the lowest clear local minimum from 390 to 750 nm, and its place is only rough.", "r²SCAN+rVV10 misplaces the f levels of La, so the transitions from or to them are unreliable.", "The lowest plasmon is taken as the first energy at which ε₁ rises through zero with an ε₂ under 2, or under 5 if that zero is sharp. The strongest peak of energy loss can lie far higher. Over 8 eV ε₁ often grazes zero, so the plasmon can be many eV wide, and another zero could have counted. Its energy hasn't been tested against measurement."], "values": {"unscreened_plasma_energy_of_free_electrons_eV": 3.02, "least_unscreened_plasma_energy_over_polarisations_eV": 2.03, "polarisation_of_plasmon_and_onset": "across c", "lowest_plasmon_eV": 11.35, "interband_onset_eV": null, "reflectance_percent": {"450 nm": 26, "550 nm": 22, "633 nm": 25, "650 nm": 27}, "permittivity_at_633_nm": {"ε1": 1.2, "ε2": 4.1}, "dip_in_reflectance": {"wavelength_nm": 560, "reflectance_percent": 22}, "interband_ε2": {"0.5 eV": 62, "0.75 eV": 26, "1 eV": 13, "1.25 eV": 7.0, "1.5 eV": 6.9, "2 eV": 3.9, "3 eV": 6.0, "5 eV": 8.4}, "colour_CIELAB": {"L*": 56, "a*": 1, "b*": -4, "C*": 4}, "sunlight_absorbed_by_an_opaque_piece_percent": 56, "daylight_through_a_10_nm_film_percent": 64, "width_of_hyperbolic_range_eV": 0.0, "absorption_of_a_small_sphere_in_water_um2_per_um3": {"400 to 700 nm": 19, "700 to 1350 nm": 16}, "mean_interband_ε2_from_800_to_2500_nm": 19}, "structure": {"cell": {"a": 4.301, "c": 30.102}, "sites": [["La", "2a", 0, 0, 0], ["La", "4e", 0, 0, 0.2033], ["La", "4e", 0, 0, 0.4078], ["Rh", "2b", 0, 0, 0.5], ["Se", "4e", 0, 0, 0.1018], ["Se", "4e", 0, 0, 0.305]], "relaxed_in": "r²SCAN+rVV10", "starting_structure": "a calculated one from the Alexandria database"}, "ground_state": {"method": "r²SCAN+rVV10", "program": "dft", "energy_above_hull_meV_per_atom": 31, "magnetic_order": "none"}, "notes_on_the_results": {"notes": ["The free electrons' plasma energy is 3.02 eV (3.4 across c and 2.0 along c). The plasmon is given for light polarised across c, where the crystal conducts best. That polarisation's ε₁ first rises through zero at 1.93 eV, but with an ε₂ of 4.8 that is too damped to count as a plasmon. With such a loss a zero counts only if its width is under a fifth of its energy, and this one's width is 0.99 eV. The lowest zero that is sharp, or has little loss, is the plasmon at 11.35 eV.", "Up to 8 eV, the mean ε₂ of the transitions between bands has local peaks of 6.5 at 3.2 eV and 9.4 at 5.3 eV. For light polarised across c, the ε₂ of the transitions between bands is already over 1 at 0.3 eV, the lowest energy that is looked at, so no onset is given. A clear window, in which it stays under 1 just above the plasmon, is looked for only where the plasmon lies under 5 eV.", "At 633 nm, by axis, ε is 0.24 + 4.7i across c and 3.2 + 3.0i along c. Depending on the polarisation, it reflects 29% across c and 16% along c, a contrast of 13 points.", "Between 0.5 and 5 eV, a small sphere of it in water absorbs with its most prominent peak at 1.64 eV, where its cross-section for each volume is 27 μm² per μm³ and ε is −1.8 + 5.7i for the polarisation that absorbs most. By 5 eV that cross-section has risen further, to 33. The sphere's plasmon needs ε₁ near −3.5 and a small ε₂.", "From 6.39 eV to 7.30 eV, ε₁ is negative for one polarisation and positive for another, and that is the widest of several such stretches. But to count as hyperbolic it has to be larger in size than ε₂ in both, and no such range is 0.05 eV wide. Within that stretch it comes nearest at 7.11 eV, where ε is 0.69 + 6.6i across c and −0.65 + 6.2i along c."]}, "run_times": {"this_property": ["r²SCAN+rVV10 single point with independent-particle optics (10 atoms, 200 k-points, 211 bands, k·p interpolation between the k-points): 2.4 min on 4 vCPUs (AMD EPYC)."]}}